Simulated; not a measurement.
{"material": "amorphous Si₅₅Al₄₅ oxide", "family": "silicate glasses and oxynitrides", "design": {"base": "Si", "second": "Al", "second_percent": 45, "third": null, "third_percent": 0, "fourth": null, "fourth_percent": 0, "nitrogen": 0}, "nominal_atomic_percent": {"Al": 16.22, "O": 63.96, "Si": 19.82}, "method": "One cell of this glass, which learned potentials quenched from the melt and DFT then relaxed. One cell's values scatter about the glass's. Springs kept the hot anions from pairing. So fast a quench leaves more disorder than a real glass has, and the composition may really crystallise or unmix. VASP then calculated the cells in r²SCAN+rVV10 at one k-point, without spin. A cell counts as relaxed if no force is over 0.15 eV/Å. A learned potential proposes how the ions follow a strain or a field, and directions in which it slides are pinned. That can leave one cell's modulus a fifth too high. The moduli are Voigt's averages, an upper bound. Neighbours are counted within 1.32 times the cation's usual distance to its three nearest anions, and their means are over the cations. The mean bond length averages each kind of bond's median. The formation energy is from the elements' crystals and molecules, whose runs had their own cutoff and k-meshes, with no correction. The electrons' responses are plain r²SCAN's. The spectrum is of independent electrons on a finer mesh, with the empty bands raised by HSE06's shift. Tauc's line is fitted where α is 30,000 to 200,000 per cm, and no gap is given where it ends well below the cells' lowest transitions. The index is at 633 nm, from ε∞ in a finite field, with that spectrum's dispersion.", "check_against_measurements": {"summary": "Against measurements on dense films and bulk glasses of oxides and oxynitrides, this method's mean error, and its root-mean-square error in a change, were: density 1% low and 5% (45 cases); Young's modulus 18% low and 21% (29 cases); index 1% high and 3% (34 cases); dielectric constant κ 3% low and 37% (76 cases); Tauc gap 13% low and 23% (31 cases, and 1 with no value). Over amorphous materials of all sorts, they were 1% high and 2% for 50 bond lengths, and 1% high and 13% for 53 coordination numbers. No formation energy or thermal conductivity was compared.", "properties": {"density": {"bar": "met", "least_change_taken_as_resolved": "12%"}, "Young's modulus": {"bar": "missed, with an error in a change of 21% (23% among films), against a bar of 11% and 64% for predicting no change", "least_change_taken_as_resolved": "26%"}, "refractive index": {"bar": "missed, with an error in a change of 4.1% among films, against a bar of 3.5% and 19% for predicting no change", "least_change_taken_as_resolved": "7%"}, "dielectric constant κ": {"bar": "missed, with an error in a change of 37% (45% among films), against a bar of 15% and 90% for predicting no change", "least_change_taken_as_resolved": "57%"}, "Tauc gap": {"bar": "missed, with an error in a change of 23%, against a bar of 9% and 39% for predicting no change", "least_change_taken_as_resolved": "26%"}, "mean bond length": {"bar": "missed, with an error in a change of 2.7% among films, against a bar of 2% and 22% for predicting no change", "least_change_taken_as_resolved": "4%"}, "mean coordination number": {"bar": "missed, with an error in a change of 13% (15% among films), against a bar of 10% and 69% for predicting no change", "least_change_taken_as_resolved": "17%"}}}, "atoms_in_the_cell": {"Al": 16, "O": 64, "Si": 20}, "density_g_per_cm3": 2.505, "youngs_modulus_gpa": 89.536, "mean_coordination": 4.111, "mean_bond_length_angstrom": 1.694, "formation_energy_ev_per_atom": -3.026, "static_dielectric_constant": 4.944, "refractive_index": 1.536, "tauc_gap_ev": 6.468, "bulk_modulus_gpa": 59.64, "shear_modulus_gpa": 35.82, "electronic_dielectric_constant": 2.331, "hse06_gap_between_levels_at_gamma_ev": 6.036, "failures": [], "structure_from_the_learned_potential": {"cubic_cell_side_angstrom": 11.041, "positions_angstrom": {"Al": [[7.548, 5.902, 8.58], [1.878, 8.335, 10.368], [1.013, 10.88, 5.029], [1.388, 9.849, 1.952], [2.046, 0.912, 0.568], [4.54, 10.631, 2.123], [3.582, 7.828, 1.307], [7.734, 6.216, 5.715], [10.365, 0.772, 1.114], [4.312, 9.106, 4.353], [7.075, 7.493, 10.789], [6.144, 0.712, 4.516], [5.598, 4.571, 10.16], [0.918, 5.974, 8.062], [1.696, 4.775, 5.734], [10.469, 2.618, 4.092]], "O": [[2.108, 6.181, 4.857], [9.739, 1.325, 10.635], [1.378, 7.564, 7.059], [9.164, 10.559, 1.618], [0.868, 2.035, 1.22], [0.706, 10.023, 6.512], [1.853, 8.328, 1.143], [9.999, 2.965, 7.442], [2.684, 8.735, 4.87], [2.342, 5.029, 7.45], [5.363, 8.438, 5.574], [1.109, 4.454, 0.408], [1.38, 1.799, 7.485], [2.868, 10.88, 1.73], [10.787, 5.174, 9.143], [2.846, 3.64, 2.042], [6.383, 2.87, 7.383], [4.395, 8.823, 2.499], [3.265, 1.65, 10.673], [9.535, 3.762, 5.04], [5.123, 4.224, 0.72], [5.358, 0.644, 1.03], [0.112, 7.956, 4.867], [10.158, 7.924, 2.542], [4.771, 10.858, 9.665], [2.53, 0.633, 5.32], [10.313, 6.081, 0.635], [10.859, 1.323, 5.46], [4.817, 4.544, 3.341], [3.687, 6.176, 1.586], [7.536, 0.605, 3.602], [0.765, 10.294, 3.451], [5.58, 2.551, 4.928], [8.304, 7.414, 9.391], [0.113, 5.205, 6.52], [7.316, 4.158, 9.334], [8.05, 7.329, 1.129], [8.705, 10.066, 9.51], [6.269, 6.213, 9.942], [8.609, 5.303, 7.085], [1.414, 6.685, 9.876], [7.89, 1.394, 8.846], [10.196, 8.431, 10.888], [0.701, 10.741, 0.574], [6.76, 6.849, 7.14], [10.331, 8.414, 8.176], [10.213, 0.51, 8.096], [9.923, 1.354, 2.965], [3.708, 8.457, 10.552], [1.553, 9.374, 9.034], [6.809, 5.022, 4.925], [2.037, 3.168, 5.348], [3.896, 2.098, 7.036], [0.378, 3.71, 3.079], [4.461, 4.606, 6.022], [5.358, 8.81, 8.297], [9.26, 9.804, 4.19], [5.716, 2.326, 9.939], [4.561, 4.575, 8.77], [5.971, 0.494, 6.234], [4.879, 10.769, 3.848], [8.654, 7.292, 4.767], [6.143, 8.917, 10.856], [4.152, 6.814, 7.333]], "Si": [[1.612, 7.627, 5.316], [4.786, 1.134, 10.636], [8.927, 11.017, 3.129], [9.761, 8.249, 4.096], [0.337, 5.559, 10.593], [0.74, 9.015, 7.706], [5.441, 4.252, 4.763], [9.41, 8.63, 9.475], [10.856, 1.616, 7.124], [5.389, 7.805, 7.042], [1.259, 3.538, 1.751], [5.4, 1.948, 6.527], [9.635, 7.477, 1.099], [4.112, 4.655, 1.883], [2.474, 1.91, 6.27], [4.999, 9.274, 9.801], [6.929, 2.634, 8.875], [9.789, 4.281, 6.531], [3.973, 5.214, 7.461], [9.18, 0.581, 9.357]]}}, "structure_relaxed_by_dft": {"cubic_cell_side_angstrom": 11.017, "positions_angstrom": {"Al": [[7.533, 5.886, 8.569], [1.872, 8.329, 10.341], [1.004, 10.856, 5.006], [1.38, 9.819, 1.936], [2.035, 0.907, 0.551], [4.535, 10.608, 2.111], [3.578, 7.806, 1.293], [7.713, 6.208, 5.715], [10.344, 0.775, 1.116], [4.311, 9.086, 4.334], [7.052, 7.473, 10.776], [6.122, 0.724, 4.502], [5.587, 4.547, 10.151], [0.908, 5.971, 8.044], [1.692, 4.766, 5.725], [10.444, 2.62, 4.076]], "O": [[2.105, 6.162, 4.838], [9.719, 1.332, 10.611], [1.385, 7.549, 7.039], [9.142, 10.534, 1.612], [0.863, 2.022, 1.218], [0.698, 10.006, 6.485], [1.852, 8.303, 1.136], [9.971, 2.956, 7.432], [2.685, 8.722, 4.852], [2.328, 5.023, 7.439], [5.357, 8.406, 5.549], [1.134, 4.432, 0.392], [1.372, 1.782, 7.472], [2.862, 10.848, 1.709], [10.752, 5.166, 9.125], [2.849, 3.61, 2.048], [6.384, 2.869, 7.362], [4.392, 8.799, 2.486], [3.247, 1.659, 10.635], [9.509, 3.754, 5.027], [5.129, 4.191, 0.74], [5.344, 0.662, 1.027], [0.11, 7.936, 4.865], [10.144, 7.916, 2.545], [4.768, 10.852, 9.635], [2.525, 0.623, 5.301], [10.313, 6.054, 0.661], [10.829, 1.324, 5.44], [4.793, 4.565, 3.35], [3.661, 6.15, 1.559], [7.514, 0.621, 3.586], [0.751, 10.275, 3.428], [5.561, 2.547, 4.917], [8.285, 7.39, 9.377], [0.11, 5.194, 6.507], [7.314, 4.155, 9.317], [8.036, 7.296, 1.131], [8.686, 10.035, 9.502], [6.245, 6.195, 9.935], [8.588, 5.295, 7.076], [1.411, 6.677, 9.849], [7.858, 1.374, 8.829], [10.189, 8.396, 10.867], [0.696, 10.711, 0.558], [6.736, 6.825, 7.136], [10.321, 8.384, 8.161], [10.181, 0.494, 8.073], [9.902, 1.359, 2.952], [3.703, 8.453, 10.524], [1.56, 9.369, 9.007], [6.802, 5.008, 4.921], [2.029, 3.158, 5.345], [3.892, 2.082, 7.034], [0.374, 3.711, 3.067], [4.45, 4.596, 6.023], [5.355, 8.81, 8.271], [9.233, 9.793, 4.196], [5.702, 2.344, 9.917], [4.547, 4.56, 8.764], [5.971, 0.488, 6.219], [4.864, 10.748, 3.836], [8.626, 7.284, 4.763], [6.138, 8.91, 10.839], [4.132, 6.809, 7.332]], "Si": [[1.616, 7.61, 5.3], [4.771, 1.151, 10.608], [8.905, 11.0, 3.122], [9.739, 8.238, 4.097], [0.345, 5.54, 10.573], [0.746, 8.999, 7.68], [5.428, 4.248, 4.761], [9.394, 8.602, 9.458], [10.824, 1.604, 7.107], [5.376, 7.79, 7.029], [1.263, 3.525, 1.743], [5.394, 1.94, 6.522], [9.623, 7.449, 1.107], [4.105, 4.638, 1.885], [2.472, 1.895, 6.261], [4.996, 9.267, 9.777], [6.924, 2.633, 8.858], [9.762, 4.273, 6.519], [3.959, 5.206, 7.458], [9.156, 0.573, 9.341]]}}, "run_times": ["melt and quench on the learned potential PET-MAD-S 1.6 (with VASP's single points, to correct its pressure), 4 runs (100 atoms): 6,593 to 6,959 s each on 4 vCPUs (AMD EPYC).", "r²SCAN+rVV10 relaxation in VASP, 6 runs (97 to 100 atoms): 195 to 468 s each on 16 vCPUs (AMD EPYC, Intel Xeon).", "r²SCAN response to a field in VASP, 4 runs (97 to 100 atoms): 554 to 1,346 s each on 16 vCPUs (AMD EPYC, Intel Xeon).", "r²SCAN response to a field in VASP (again, by damped steps, as the Born charges had missed their sum rule), 4 runs (97 to 100 atoms): 1,381 to 2,627 s each on 16 vCPUs (AMD EPYC).", "r²SCAN+rVV10 force constants in VASP, 4 runs (97 to 100 atoms): 452 to 737 s each on 16 vCPUs (AMD EPYC).", "r²SCAN+rVV10 elastic constants in VASP, 6 runs (97 to 100 atoms): 549 to 1,027 s each on 16 vCPUs (AMD EPYC, Intel Xeon).", "HSE06 levels in VASP, 4 runs (97 to 100 atoms): 92 to 136 s each on 16 vCPUs (AMD EPYC, Intel Xeon).", "r²SCAN optical spectrum in VASP, 4 runs (97 to 100 atoms): 300 to 641 s each on 16 vCPUs (Intel Xeon).", "melt and quench on the learned potential PET-MAD-S 1.6, 2 runs (97 atoms): 6,291 to 6,544 s each on 4 vCPUs (AMD EPYC)."]}